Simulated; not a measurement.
{"formula": "C10H14Cl2N4O7P2", "space_group": "C2/c", "property": "point defect", "of": {"defect": "F on O's site", "site": ["O", "8f", 0.1573, 0.2962, 0.7824]}, "method": {"name": "DD-RSH-CAM supercell at one k-point, with the atoms held where r²SCAN+rVV10 left them after a search in PBEsol, and corrected for its size", "program": "VASP 6.6.1, with our DFT code for the band gap and the permittivities, and pydefect 0.10.1 for the correction", "known_error": "Seventeen donors' levels were 0.19 eV from measured ones on average, but the six deeper than 0.1 eV were 0.4 off and the worst 1.7."}, "notes": ["Charges from +1 to −1 were calculated, in a supercell of 78 atoms whose images lie 10.1 Å apart. There, at one mean-value k-point, away from Γ, VASP relaxed 13 defect structures with PBEsol, and then, with r²SCAN+rVV10, the best at each charge that the defect held. A relaxation stops, often at its first step in the second functional, once it is predicted to gain under 4 meV more in the first or 8 meV in the second, and that gain is counted. One that runs out of steps may have up to 50 meV left. The size correction (after Kumagai and Oba) uses a static permittivity of 3.9 to 4.7 by axis. Of three sites it is on the one that is lowest at a charge of +1, by 0.01 and 1.07 eV in PBEsol. Its other charges were started only there, and on another site its levels may differ. Of the four sites that O has, only three were calculated.", "Only the nearest neighbours are listed, so longer bonds may be left out.", "In our tests on nine oxides of Zn, Cd or main-group metals, DD-RSH-CAM's gap was always wider than the measured one, by 0.7 eV on average. So this gap may be too wide, and levels may lie nearer one edge or both than is given.", "The remaining notes are on the crystal's structure and ground state.", "In a crystal of molecules, the gap in r²SCAN+rVV10 was typically 35 to 45% narrower than by G₀W₀ in our tests."], "caution": "Some of these results are doubtful; see the notes after them.", "structure": {"cell": {"a": 16.771, "b": 11.08, "c": 11.107, "beta": 129.59}, "sites": [["C", "8f", 0.1222, 0.1736, 0.4041], ["C", "8f", 0.123, 0.2126, 0.1937], ["C", "8f", 0.1276, 0.2993, 0.4312], ["C", "8f", 0.1315, 0.334, 0.2214], ["C", "8f", 0.1325, 0.3783, 0.3411], ["H", "8f", 0.1041, 0.0445, 0.2515], ["H", "8f", 0.1249, 0.0013, 0.4709], ["H", "8f", 0.119, 0.1731, 0.1008], ["H", "8f", 0.1096, 0.1125, 0.5664], ["H", "8f", 0.129, 0.3298, 0.5253], ["H", "8f", 0.1374, 0.475, 0.3605], ["H", "8f", 0.2277, 0.3175, 0.8852], ["P", "8f", 0.1023, 0.1914, 0.7986], ["O", "4e", 0, 0.7415, 0.25], ["O", "8f", 0.0682, 0.0935, 0.6807], ["O", "8f", 0.1573, 0.2962, 0.7824], ["O", "8f", 0.1662, 0.148, 0.9651], ["N", "8f", 0.1213, 0.0909, 0.4892], ["N", "8f", 0.1182, 0.1363, 0.2837], ["Cl", "8f", 0.1421, 0.4304, 0.1105]], "relaxed_in": "r²SCAN+rVV10", "starting_structure": "a measured one from the Crystallography Open Database"}, "values": {"host_band_gap_eV": 5.47, "stable_charges": null, "transition_levels": [{"charges": "+1/-1", "above_valence_band_eV": null, "below_conduction_band_eV": null}]}, "ground_state": {"method": "r²SCAN+rVV10", "program": "our DFT code", "energy_above_hull_meV_per_atom": 172, "magnetic_order": "none"}, "notes_on_the_results": {"notes": ["VASP then ran DD-RSH-CAM on two of the defect's structures and on the perfect cell, with the atoms held. Those are the states that were stable in r²SCAN or might become so, and the hybrid hasn't tested any other charge. The valence-band top is the perfect cell's highest level, moved by r²SCAN's step from its k-point to the true top, and the gap of 5.5 eV is DD-RSH-CAM's by our DFT code. DD-RSH-CAM's share of exact exchange falls from 100% at short range to 37% at long range, which is the inverse of the crystal's electronic permittivity, and is half way between at 0.4 Å.", "The study in r²SCAN has these doubts. At a charge of −1, but for the move of the conduction-band bottom to HSE06's, electrons are bound hardly more deeply than in the perfect crystal, if at all, and may lie on the host. So that charge isn't counted. Whether a charge more negative than +1 is stable isn't known, since that turns on an energy that this method can't give. The hybrid ran only on its structures, so a level beside a charge of −1 isn't settled here either.", "As the Fermi level rises through the gap, the defect's charge seems to go from +1 to −1. (+1/−1) isn't settled: at a charge of 0, the search for a trapped electron found only one that has at most a quarter of its orbital on any one atom, and whose depth this method can't give. Such a carrier can still be a small polaron that one atom shares with its neighbours. By r²SCAN or r²SCAN+rVV10, with the self-interaction taken out, most that we examined had over two thirds of their orbital on seven atoms. Whatever that state's energy, the charges +1 and −1 cross 4.17 eV above the valence-band top and 1.30 eV below the conduction-band bottom, so the donor level is at least that deep. The charge of −1 may not be stable at all, since the state at a charge of 0 may lie lower.", "Counting from the valence-band top, the study from r²SCAN+rVV10's energies, in HSE06's gap of 3.6 eV, has (+1/−1) unsettled at 2.81 eV. Not all of that study's levels are settled.", "At a charge of +1, it has 1 P at 1.59 Å and 1 H at 1.78 Å, where O had 1 H at 1.02 Å and 1 P at 1.56 Å. At a charge of −1, it has 1 P at 1.80 Å and 2 H at 2.07 Å, where O had 1 H at 1.02 Å and 1 P at 1.56 Å, and lies 1.5 Å off the site.", "At a charge of −1, DD-RSH-CAM leaves a force of 1.9 eV/Å, net of any in the perfect cell, on an atom, so that state might gain up to some tenths of an eV by relaxing.", "At a charge of +1 and −1 at least one starting structure didn't settle, or rearranged the whole cell, and is left out."]}, "run_times": {"this_property": ["Our DFT code, r²SCAN DFPT permittivity and Born charges with their ground state (78 atoms, 24 k-points, further k-points of its own for the field's response): 50 s on 16 vCPUs (Intel Xeon).", "Our DFT code, RPA@r²SCAN dielectric matrix at one q-point with its ground state (78 atoms, 1 k-point, 3,318 empty bands, 100 eV screening cutoff): 3.1 min on 16 vCPUs (Intel Xeon).", "Our DFT code, DD-RSH-CAM single point (78 atoms, 16 k-points): 6.4 min on 32 vCPUs (Intel Xeon).", "Our DFT code, DD-RSH-CAM's screened stand-in single point with band energies (78 atoms, 16 k-points, bands at 1 k-point): 5.2 min on 32 vCPUs (Intel Xeon).", "Our DFT code, r²SCAN single point, 2 runs (78 atoms): 9 s (16 k-points) and 25 s (60 k-points) on 16 vCPUs (Intel Xeon).", "Our DFT code, r²SCAN single point with band energies, 3 runs (78 atoms): from 20 s (3×3×3 k-mesh, bands at 4 k-points) to 31 s (16 k-points, bands at 25 k-points) on 16 vCPUs (Intel Xeon), summing to 77 s.", "Our DFT code, HSE06 single point with band energies (78 atoms, 16 k-points, bands at 1 k-point): 4.8 min on 32 vCPUs (Intel Xeon).", "Our DFT code, r²SCAN DFPT Γ-point phonons, permittivity and Born charges with their ground state (78 atoms, 24 k-points, further k-points of its own for the field's response): 9.4 min on 16 vCPUs (Intel Xeon).", "pydefect, finite-size charge corrections, 22 runs: 2 to 3 s each on 4 vCPUs, summing to 52 s.", "Its runs, timed or not, include those on the perfect crystal, and the semilocal search for the defect's structures."]}}